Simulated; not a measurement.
{"material": "amorphous SiO₂/largely crystalline HfO₂ with an oxide layer of 75% B and 25% La", "family": "dipole layers between amorphous silica and largely crystalline hafnia", "design": {"dopant": "B", "codopant": "La", "share": 25}, "added_cations_1e14_per_cm2": {"B": 5.44, "La": 1.81}, "method": "Learned potentials made this structure. NEP89 quenched the two films, and PET-MAD relaxed them, and then, with every mass set to 25 u, melted the middle of the stack at 5000 K, held it at 3200 K for 4.5 ps, cooled it to 1400 K in 9 ps and then to 100 K, and relaxed it. r²SCAN at 500 eV (PAW, Γ point, dipole correction) then relaxed it for up to 12 steps, towards 0.12 eV/Å. Atoms tagged 0 stayed where the potentials put them, and those tagged 2 moved as one body. The undoped stacks' and crystalline oxides' values were calculated beforehand in the DFT code, with the same PAW files. A threshold shift is the vacuum step of a blank, which is the same stack with a layer of HfO₂, less this stack's.", "check_against_measurements": "This method missed its check: for six elements, differences between mean shifts were 0.32 V off, where 0.25 was allowed and predicting no change gives 0.44. That supports a large change's direction, and not its size. The other quantities are unchecked.", "limits": "There is no silicon channel, gate metal or fixed charge, and the layer was put at the interface by hand. The potentials have no explicit long-range electrostatics. PET-MAD's energies favour large dipoles more than r²SCAN's do, so it probably exaggerates differences between layers. The slab's free faces can set its gap. The melt's height is fixed by an assumed volume for each oxide, which the added thickness mostly repeats.", "note": "This is one small glass. Its step scatters from glass to glass by 0.6 to 1.2 V, depending on the layer, so only the mean of many is a prediction. A state's shares are as the DFT code divides it among the atoms, and another division would give other shares.", "zero_of_the_shifts": "The blank only adds HfO₂ to HfO₂, which should shift nothing, yet its vacuum step lies 0.26 ± 0.05 V from that of the stack with no layer, for an unknown cause. So the zero of these shifts is unsure by about that much, and those from the blank were mostly more negative than the measured ones.", "threshold_shift_of_all_cells_V": {"mean": -0.348, "standard_error": 0.078, "cells": 126, "mean_from_the_stack_with_no_layer": -0.085}, "r2SCAN": {"vacuum_step_hafnia_less_silica_eV": -1.279, "slab_gap_eV": 3.902, "highest_filled_state_shares": {"O": 0.9, "Si": 0.0, "Hf": 0.02, "B": 0.02, "La": 0.06}, "lowest_empty_state_shares": {"O": 0.4, "Si": 0.0, "Hf": 0.6, "B": 0.0, "La": 0.0}, "threshold_shift_V": -0.087, "largest_force_left_eV_per_angstrom": 0.059, "dopants": {"B": {"effective_coordination_number": 3.08, "oxygen_bond_angstrom": 1.384, "share_of_its_oxygens_on_Si": 0.33, "share_of_its_oxygens_on_Hf": 0.27}, "La": {"effective_coordination_number": 5.48, "oxygen_bond_angstrom": 2.415, "share_of_its_oxygens_on_Si": 0.23, "share_of_its_oxygens_on_Hf": 0.46}}, "Si_O_Si_bridges": 44, "oxygens_on_one_Si": 8, "O_O_bonds": 0}, "structure_from_the_learned_potentials": {"cell_angstrom": [10.5, 10.5, 29.0], "elements": "O O O O O Si Si O Si Si Si Si O O O O O O Si O O O Si O Si Si O Si Si O O O O O O Si O O O O Si O O O O Si Si Si O O O Si Si Si O O O O O O O Si O O O Si O O Si Si O O Hf O O O Hf Hf O O O O Hf O O Hf O O Hf O Hf O O O Hf O O O O O Hf Hf O O O O O O O Hf O O O O O O O Hf Hf Hf Hf O O O O O Hf O O Hf Hf O O Hf Hf O O Hf Hf O Hf Hf O O O B O B O O O O B O La B B O O O O O B La", "tags": "00011101110100101100001110110011101000110001010010101100001001111000111112211211212111211122221112222112222221121112112221112222221211211211122111111111111111111111", "positions_angstrom": [[0.65, 7.372, 8.672], [7.923, 1.244, 8.901], [8.606, 9.774, 5.888], [4.716, 2.931, 11.527], [2.998, 9.589, 10.281], [8.068, 6.619, 9.996], [7.054, 9.508, 6.331], [7.072, 6.636, 11.259], [8.35, 2.75, 9.186], [5.529, 6.802, 11.628], [3.577, 5.791, 7.263], [3.322, 8.386, 11.291], [9.646, 9.429, 8.196], [1.666, 3.479, 5.336], [8.892, 7.976, 10.126], [0.365, 2.667, 7.434], [9.352, 3.926, 12.528], [3.829, 6.545, 15.547], [6.63, 6.561, 7.066], [2.725, 1.775, 6.958], [2.504, 6.864, 6.664], [7.392, 6.573, 8.511], [2.764, 1.01, 12.673], [1.663, 0.964, 11.5], [7.523, 1.082, 13.612], [6.426, 0.661, 8.638], [5.581, 0.771, 10.005], [8.991, 4.012, 10.982], [10.016, 9.482, 6.628], [9.395, 3.806, 5.564], [9.779, 2.945, 9.991], [9.173, 5.484, 10.355], [2.788, 8.596, 12.803], [0.58, 0.2, 6.445], [6.597, 0.468, 14.751], [1.262, 1.297, 7.448], [8.175, 3.65, 7.876], [7.003, 2.709, 5.637], [6.734, 1.402, 12.253], [4.773, 5.687, 10.698], [0.353, 3.848, 6.288], [1.536, 0.612, 8.876], [5.041, 6.431, 7.355], [4.242, 0.54, 12.248], [3.737, 4.37, 6.517], [4.872, 5.856, 14.515], [5.783, 1.675, 5.946], [3.136, 2.977, 5.952], [8.3, 2.434, 14.084], [4.432, 2.27, 5.219], [2.743, 2.54, 13.216], [7.929, 3.869, 6.29], [3.185, 5.629, 10.307], [1.627, 10.416, 10.282], [6.676, 9.743, 7.904], [6.801, 7.912, 6.161], [5.627, 1.62, 7.581], [6.175, 0.134, 5.505], [5.278, 6.809, 13.21], [0.434, 5.36, 6.904], [0.163, 8.031, 6.211], [10.193, 8.494, 9.381], [0.43, 9.372, 10.508], [6.3, 5.588, 15.195], [4.925, 8.235, 11.164], [0.928, 6.899, 7.117], [2.892, 5.455, 8.695], [7.207, 5.324, 6.179], [5.356, 1.44, 11.462], [3.613, 3.729, 12.44], [2.647, 4.47, 11.332], [4.187, 4.601, 13.653], [1.692, 5.273, 19.66], [1.523, 0.154, 21.768], [10.267, 8.259, 23.778], [5.787, 0.755, 17.948], [0.133, 7.751, 18.272], [3.27, 1.57, 22.251], [10.069, 9.368, 19.381], [1.676, 6.408, 17.949], [6.771, 0.201, 23.723], [1.869, 8.914, 18.364], [10.268, 6.819, 22.254], [3.226, 4.048, 19.506], [5.395, 3.285, 17.229], [10.112, 2.63, 18.405], [5.018, 7.934, 21.964], [3.294, 0.777, 19.977], [1.449, 0.046, 19.478], [4.993, 6.399, 18.048], [5.019, 9.407, 23.353], [8.53, 5.405, 21.768], [3.269, 0.201, 23.724], [8.516, 7.931, 21.966], [3.421, 7.598, 17.221], [3.148, 3.51, 16.417], [1.132, 1.27, 17.964], [6.765, 8.26, 23.781], [5.019, 2.685, 21.961], [6.771, 5.45, 23.723], [5.02, 4.156, 23.352], [6.507, 7.76, 18.44], [10.198, 8.236, 16.415], [10.272, 5.45, 23.728], [3.27, 5.452, 23.726], [3.27, 8.261, 23.779], [8.53, 0.154, 21.768], [1.522, 5.404, 21.769], [10.272, 0.199, 23.726], [8.496, 5.327, 19.565], [10.284, 6.61, 20.037], [8.52, 2.682, 21.966], [6.7, 8.629, 16.636], [10.258, 1.341, 20.145], [6.782, 6.549, 20.134], [1.519, 7.932, 21.968], [3.27, 6.547, 20.206], [6.817, 2.614, 18.388], [3.268, 6.821, 22.253], [6.767, 6.821, 22.254], [1.52, 9.406, 23.354], [2.278, 0.087, 13.928], [10.433, 4.131, 19.668], [9.609, 5.25, 15.622], [5.024, 0.158, 21.768], [10.271, 3.01, 23.775], [8.52, 9.405, 23.353], [6.768, 3.011, 23.777], [1.522, 2.682, 21.964], [1.522, 4.156, 23.353], [8.519, 0.074, 19.709], [3.272, 3.01, 23.778], [6.986, 9.288, 19.68], [4.832, 5.184, 19.667], [6.769, 1.572, 22.252], [4.66, 8.815, 18.622], [6.756, 1.369, 20.155], [8.523, 4.156, 23.353], [5.124, 10.445, 19.654], [8.431, 3.864, 18.105], [5.428, 10.299, 16.212], [10.271, 1.569, 22.252], [5.021, 5.406, 21.767], [1.448, 8.506, 14.782], [2.568, 7.048, 10.77], [9.438, 9.821, 14.032], [10.441, 3.303, 14.518], [9.343, 3.203, 13.687], [10.279, 10.298, 15.019], [4.279, 1.529, 15.96], [3.816, 9.211, 16.118], [7.516, 3.482, 10.428], [2.178, 9.173, 13.871], [8.517, 1.327, 18.132], [1.841, 1.829, 15.744], [4.293, 2.826, 16.527], [0.123, 8.825, 15.205], [0.358, 3.532, 16.77], [6.567, 4.083, 19.739], [8.651, 10.498, 13.18], [9.56, 8.449, 14.092], [8.436, 6.812, 18.114], [10.272, 4.122, 15.677], [8.118, 6.901, 15.436]]}, "structure_after_r2SCAN": {"cell_angstrom": [10.5, 10.5, 29.0], "elements": "O O O O O Si Si O Si Si Si Si O O O O O O Si O O O Si O Si Si O Si Si O O O O O O Si O O O O Si O O O O Si Si Si O O O Si Si Si O O O O O O O Si O O O Si O O Si Si O O Hf O O O Hf Hf O O O O Hf O O Hf O O Hf O Hf O O O Hf O O O O O Hf Hf O O O O O O O Hf O O O O O O O Hf Hf Hf Hf O O O O O Hf O O Hf Hf O O Hf Hf O O Hf Hf O Hf Hf O O O B O B O O O O B O La B B O O O O O B La", "tags": "00011101110100101100001110110011101000110001010010101100001001111000111112211211212111211122221112222112222221121112112221112222221211211211122111111111111111111111", "positions_angstrom": [[0.65, 7.372, 8.672], [7.923, 1.244, 8.901], [8.606, 9.774, 5.888], [4.836, 2.809, 11.559], [2.976, 9.451, 10.207], [8.09, 6.592, 9.986], [7.054, 9.508, 6.331], [7.094, 6.562, 11.246], [8.365, 2.746, 9.185], [5.544, 6.722, 11.582], [3.577, 5.791, 7.263], [3.334, 8.276, 11.243], [9.646, 9.429, 8.196], [1.666, 3.479, 5.336], [8.879, 7.968, 10.127], [0.365, 2.667, 7.434], [9.442, 3.897, 12.507], [3.93, 6.395, 15.516], [6.63, 6.561, 7.066], [2.725, 1.775, 6.958], [2.504, 6.864, 6.664], [7.392, 6.573, 8.511], [2.853, 0.891, 12.664], [1.766, 0.873, 11.486], [7.666, 0.947, 13.542], [6.426, 0.661, 8.638], [5.565, 0.699, 9.984], [9.051, 4.0, 10.965], [10.016, 9.482, 6.628], [9.395, 3.806, 5.564], [9.812, 2.932, 9.959], [9.217, 5.475, 10.336], [2.853, 8.514, 12.762], [0.58, 0.2, 6.445], [6.784, 0.266, 14.68], [1.262, 1.297, 7.448], [8.175, 3.65, 7.876], [7.003, 2.709, 5.637], [6.852, 1.184, 12.178], [4.805, 5.592, 10.66], [0.353, 3.848, 6.288], [1.536, 0.612, 8.876], [5.041, 6.431, 7.355], [4.326, 0.402, 12.251], [3.737, 4.37, 6.517], [4.955, 5.75, 14.45], [5.783, 1.675, 5.946], [3.136, 2.977, 5.952], [8.331, 2.37, 13.978], [4.432, 2.27, 5.219], [2.849, 2.418, 13.211], [7.929, 3.869, 6.29], [3.212, 5.523, 10.302], [1.651, 10.354, 10.251], [6.676, 9.743, 7.904], [6.801, 7.912, 6.161], [5.627, 1.62, 7.581], [6.175, 0.134, 5.505], [5.278, 6.749, 13.16], [0.434, 5.36, 6.904], [0.163, 8.031, 6.211], [10.18, 8.485, 9.38], [0.421, 9.361, 10.504], [6.408, 5.469, 15.061], [4.934, 8.138, 11.081], [0.928, 6.899, 7.117], [2.892, 5.455, 8.695], [7.207, 5.324, 6.179], [5.435, 1.308, 11.47], [3.695, 3.607, 12.412], [2.722, 4.301, 11.278], [4.253, 4.512, 13.595], [1.873, 5.043, 19.591], [1.698, -0.111, 21.706], [10.442, 7.994, 23.716], [5.941, 0.535, 17.89], [0.283, 7.526, 18.216], [3.445, 1.305, 22.19], [10.241, 9.139, 19.325], [1.831, 6.2, 17.899], [6.947, -0.064, 23.661], [2.023, 8.703, 18.301], [10.443, 6.554, 22.193], [3.397, 3.82, 19.406], [5.596, 3.089, 17.179], [10.278, 2.406, 18.351], [5.194, 7.668, 21.903], [3.464, 0.535, 19.922], [1.616, -0.171, 19.42], [5.165, 6.18, 17.986], [5.195, 9.142, 23.291], [8.706, 5.14, 21.707], [3.444, -0.064, 23.662], [8.691, 7.666, 21.905], [3.576, 7.415, 17.207], [3.368, 3.359, 16.329], [1.326, 1.076, 17.922], [6.941, 7.994, 23.719], [5.194, 2.42, 21.899], [6.946, 5.185, 23.662], [5.195, 3.891, 23.29], [6.676, 7.534, 18.383], [10.311, 8.05, 16.38], [10.447, 5.185, 23.666], [3.445, 5.186, 23.664], [3.445, 7.996, 23.717], [8.706, -0.112, 21.707], [1.697, 5.138, 21.707], [10.447, -0.066, 23.664], [8.67, 5.107, 19.509], [10.449, 6.372, 19.975], [8.695, 2.417, 21.904], [6.853, 8.428, 16.59], [10.425, 1.108, 20.083], [6.95, 6.305, 20.066], [1.694, 7.667, 21.906], [3.449, 6.305, 20.138], [6.99, 2.384, 18.346], [3.443, 6.556, 22.192], [6.942, 6.556, 22.193], [1.695, 9.141, 23.292], [2.357, -0.03, 13.914], [10.63, 3.892, 19.609], [9.728, 5.04, 15.542], [5.199, -0.107, 21.706], [10.446, 2.744, 23.714], [8.695, 9.14, 23.292], [6.943, 2.746, 23.715], [1.697, 2.417, 21.902], [1.697, 3.89, 23.291], [8.694, -0.162, 19.65], [3.447, 2.745, 23.716], [7.16, 9.059, 19.607], [5.008, 4.944, 19.588], [6.944, 1.307, 22.191], [4.822, 8.58, 18.603], [6.933, 1.126, 20.095], [8.698, 3.89, 23.291], [5.297, 10.214, 19.596], [8.601, 3.643, 18.081], [5.596, 10.109, 16.141], [10.446, 1.304, 22.19], [5.196, 5.141, 21.705], [1.549, 8.37, 14.754], [2.572, 6.911, 10.82], [9.591, 9.732, 14.03], [10.53, 3.084, 14.445], [9.418, 3.102, 13.621], [10.405, 10.163, 15.057], [4.469, 1.357, 15.891], [3.975, 9.036, 16.095], [7.561, 3.479, 10.443], [2.261, 9.059, 13.85], [8.689, 1.095, 18.076], [2.021, 1.687, 15.725], [4.498, 2.651, 16.457], [0.226, 8.68, 15.191], [0.477, 3.322, 16.698], [6.725, 3.83, 19.704], [8.888, 10.458, 13.139], [9.663, 8.354, 14.067], [8.604, 6.591, 18.056], [10.383, 3.906, 15.6], [8.264, 6.723, 15.361]]}, "run_times": ["melt and quench of 2 cells with the learned potential PET-MAD, 64 runs (164 atoms): 2,804 to 8,060 s each on 4 vCPUs (AMD EPYC, Intel Xeon).", "r²SCAN relaxation, 128 runs (164 atoms): 140 to 1,223 s each on 16 vCPUs (AMD EPYC, Intel Xeon).", "HSE06 single point, 4 runs (164 atoms): 433 to 554 s each on 16 vCPUs (AMD EPYC)."]}